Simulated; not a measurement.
{"formula": "CaGe2", "space_group": "P6_3mc", "property": "Seebeck coefficient against doping and temperature", "of": {"carriers": "holes"}, "method": {"name": "Boltzmann equation at a constant relaxation time, on HSE06's bands with spin–orbit coupling, as our own script fitted them to its levels and r²SCAN's", "program": "The DFT code and BoltzTraP2 26.3.1", "known_error": "In our tests on five undoped semimetals at 300 K, it had the wrong sign in two, and missed the measured coefficients by 8 to 79 μV/K, while it gave another, Fe₂VAl, a false gap of about 1 eV. In later tests with the DFT code on ScAs and WSi₂, whose bands overlap by over 1 eV, it had the right signs, and missed their small coefficients by up to 7 μV/K. Our only test on a doped crystal whose bands overlap by over 0.1 eV in r²SCAN was Cu₃SbSe₄, which is really a semiconductor, and there it missed measured coefficients by up to 370 μV/K. Our checks add no k-points between the lines that a note describes, so a value can occasionally be off by several times what they show, above all where many bands cross near an edge, as in a supercell."}, "notes": ["Each mass is that of one parabolic band with as many holes and the same conductivity or Seebeck coefficient. Those are of the holes alone, and count the undoped crystal's own among them.", "The values without an axis are for grains of all orientations side by side.", "While one sign of carrier conducts, the coefficient depends on how the relaxation time changes with energy, and not on its length. The second set of values has scattering in proportion to the density of states, which in doped crystals missed measurements by more, nearly always falling short, and sometimes had the wrong sign. Among undoped semimetals it had the measured sign in CoSi, NbP, NbAs, TaAs and ScAs, but on r²SCAN's bands not in Fe₂VAl.", "Doping only moves the Fermi level in the static crystal's bands, which is crude at 10²¹ per cm³. Phonon drag and polarons are left out, and whether the crystal can be so doped or so heated isn't calculated."], "caution": "Some of these results are doubtful; see the notes after them.", "values": {"net_doping_per_cm3": [1e+18, 1e+19, 1e+20, 1e+21], "seebeck_coefficient_microvolt_per_K": {"300 K": [-33, -33, -28, null], "600 K": [-57, -56, -47, null], "900 K": [-70, -69, -57, null]}, "seebeck_coefficient_with_scattering_by_density_of_states_microvolt_per_K": {"300 K": [22, 23, 34, null], "600 K": [57, 58, 63, null], "900 K": [64, 64, 62, null]}, "seebeck_coefficient_by_axis_microvolt_per_K": {"a": {"300 K": [-45, -45, -42, null], "600 K": [-80, -79, -72, null], "900 K": [-101, -101, -90, null]}, "c": {"300 K": [-9, -9, null, null], "600 K": [-11, -10, -5, null], "900 K": [-5, -5, 1, null]}}, "conductivity_over_relaxation_time_1e18_per_ohm_m_s": {"300 K": [51, 51, 45, null], "600 K": [53, 52, 47, null], "900 K": [56, 55, 51, null]}, "conductivity_over_relaxation_time_by_axis_1e18_per_ohm_m_s": {"a": {"300 K": [51, 51, 43, null], "600 K": [53, 52, 45, null], "900 K": [56, 55, 48, null]}, "c": {"300 K": [52, 51, 50, null], "600 K": [53, 53, 52, null], "900 K": [55, 55, 55, null]}}, "undoped_seebeck_coefficient_microvolt_per_K": {"300 K": -33, "600 K": -57, "900 K": -70}, "undoped_seebeck_coefficient_with_scattering_by_density_of_states_microvolt_per_K": {"300 K": 22, "600 K": 57, "900 K": 64}, "undoped_seebeck_coefficient_by_axis_microvolt_per_K": {"a": {"300 K": -45, "600 K": -80, "900 K": -101}, "c": {"300 K": -9, "600 K": -11, "900 K": -6}}, "undoped_conductivity_over_relaxation_time_1e18_per_ohm_m_s": {"300 K": 52, "600 K": 53, "900 K": 56}, "undoped_conductivity_over_relaxation_time_by_axis_1e18_per_ohm_m_s": {"a": {"300 K": 51, "600 K": 53, "900 K": 56}, "c": {"300 K": 52, "600 K": 53, "900 K": 55}}, "undoped_carriers_of_each_sign_per_cm3": {"300 K": 2.2e+20, "600 K": 2.4e+20, "900 K": 2.6e+20}, "fermi_level_below_the_valence_band_top_eV": {"300 K": [0.59, 0.6, 0.63, null], "600 K": [0.61, 0.62, 0.65, null], "900 K": [0.64, 0.65, 0.68, null]}, "conductivity_mass_in_electron_masses": {"300 K": [0.22, 0.22, 0.23, null], "600 K": [0.23, 0.23, 0.24, null], "900 K": [0.24, 0.24, 0.25, null]}, "seebeck_mass_in_electron_masses": {"300 K": [0.16, 0.16, null, null], "600 K": [0.17, 0.17, 0.17, null], "900 K": [0.18, 0.18, 0.18, null]}, "highest_power_factor_over_relaxation_time_1e10_W_per_m_K2_s": {"300 K": null, "600 K": null, "900 K": 3.1}, "doping_at_that_power_factor_per_cm3": {"300 K": null, "600 K": null, "900 K": 7e+20}, "seebeck_coefficient_at_that_power_factor_microvolt_per_K": {"300 K": null, "600 K": null, "900 K": 23}, "overlap_of_these_bands_eV": 0.72}, "structure": {"cell": {"a": 4.001, "c": 10.151}, "sites": [["Ca", "2b", "1/3", "2/3", 0], ["Ge", "2a", 0, 0, 0.2077], ["Ge", "2b", "1/3", "2/3", 0.3123]], "relaxed_in": "r²SCAN", "starting_structure": "a calculated one from the Materials Project"}, "ground_state": {"method": "r²SCAN", "program": "dft", "energy_above_hull_meV_per_atom": 0, "magnetic_order": "none"}, "notes_on_the_results": {"notes": ["The bands are r²SCAN's, corrected by a fit to HSE06's own levels at 56 k-points. Near the edges the fit misses a point that is left out of it by about 7 meV, on average.", "The bands have an overlap of 0.72 eV, against an overlap of 0.60 eV in r²SCAN with spin–orbit coupling. A narrow gap or an overlap can change much with the method, and these results with it.", "Within 0.3 eV of their top, the valence bands have maxima at a point near k = (0.04, 0.02, 0) (4 valleys, in one spin–orbit branch) and at a point near k = (0.04, 0.02, 0) (4 valleys, in one spin–orbit branch, 0.04 eV lower). Here k is in the reciprocal axes of the conventional cell. Valleys with a barrier of under 15 meV between them count as one. Where the coupling parts the spins, a valley that is named for a point may lie beside it. Where two bands cross, the interpolation can make the crossing look like a valley.", "The sums count the calculated bands' states within 1.2 eV of the band edges, with BoltzTraP2's limit on the Fermi function's argument (fd._FD_XMAX) set to 60. For the second set, our script finds the mean squared velocity at each energy in bins of 0.005 meV, on up to eight randomly shifted k-meshes.", "BoltzTraP2 interpolated the bands from 1,515 k-points that symmetry leaves distinct, and misses further points near the edges by about 1 meV. The crystal's lattice planes lie up to 10.2 Å apart, so each k-point near a band edge was put on a line of 16 across the zone, at right angles to those planes. As a check, the sums were repeated with lines of half as many, and with a Fourier series that is smoother from one line to the next, and on a coarser mesh of the interpolated bands, each time with other random shifts. That changes the given tables of Seebeck coefficients and conductivities by 3% or less, with a coefficient's size taken as at least 86 μV/K and at most 500. Any that it changes by over 5%, or doesn't give, is null, as is an axis's coefficient wherever its conductivity is. So is any mass or power factor that rests on one, or itself changes by over 10%, or whose best doping isn't settled.", "If the real crystal has a gap, even HSE06 may leave it too narrow or closed, since the structure was relaxed without one, which can move the bonds that set it.", "The undoped crystal's own electrons and holes change the coefficient by 10 μV/K or more up to 10²⁰ per cm³ at 300 K, up to 10²⁰ at 600 K and up to 10²⁰ at 900 K, and the second set's often at heavier doping and lower temperature too. Those values, of which some even have their sign reversed, hang on the overlap, and on giving electrons and holes the same relaxation time.", "The undoped values hang on the overlap, and the coefficient above all on the assumption that electrons and holes have the same relaxation time. At 300, 600 and 900 K the two sets disagree even in its sign, so the bands alone don't settle it.", "A Seebeck coefficient is also null where the Fermi level would lie over 0.5 eV beyond the overlap, which wasn't calculated.", "The highest power factor is sought among the dopings of 10¹⁷ to 10²¹ per cm³ that give the coefficient the carriers' own sign, and leave the Fermi level within 0.5 eV of the overlap. At 900 K its coefficient is under 100 μV/K in size, so the carriers' own conduction of heat would leave a poor thermoelectric."]}, "run_times": {"this_property": ["r²SCAN+SOC single point with band energies, 9 runs (6 atoms, 400 k-points): from 9 s (bands at 3 k-points) to 30 s (bands at 153 k-points) on 16 vCPUs (AMD EPYC), summing to 2.9 min.", "Gaussian-process model of a hybrid's correction to the bands, 4 runs: 2 to 3 s each on 4 vCPUs (AMD EPYC), summing to 10 s.", "HSE06+SOC single point with band energies, 3 runs (6 atoms, 50 k-points, light settings): from 1.9 min (bands at 14 k-points) to 3.3 min (bands at 18 k-points) on 16 vCPUs (AMD EPYC), summing to 7.4 min.", "r²SCAN+SOC single point with band energies, 6 runs (6 atoms, 400 k-points): from 31 s (bands at 153 k-points) to 4.2 min (bands at 154 k-points) on 16 vCPUs (Intel Xeon), summing to 17 min.", "BoltzTraP2, band interpolation and Boltzmann transport, 4 runs (6 atoms, 18 bands): from 66 s to 2.5 min (both of those: 1,515 irreducible k-points) on 4 vCPUs (AMD EPYC), summing to 7.3 min.", "BoltzTraP2, band interpolation and search for valleys (6 atoms, 18 bands, 598 irreducible k-points): 30 s on 4 vCPUs (AMD EPYC).", "Together these used 7.8 vCPU-hours."]}}